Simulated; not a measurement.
{"material": "an amorphous solid of 62.5% Al₂O₃, 37.5% P₂O₅ by moles", "nominal_atomic_percent": {"Al": 21.74, "O": 65.22, "P": 13.04}, "how_its_cells_were_made": "The learned potential PET-MAD-S 1.6 cooled 6 melts of about 100 atoms (starting temperature 3800 to 4000 K) at 83 to 89 K/ps, with its pressure corrected to DFT's, to 45% of their starting temperature, and then to 300 K in a few ps. VASP, in r²SCAN+rVV10 without spin, then relaxed each glass's atoms and volume at 0 K. Springs kept the hot anions from pairing. So fast a quench leaves more disorder than a real glass has, and the composition may really crystallise or unmix.", "cell": "Number 5 of 6. One cell's values scatter about the glass's.", "atoms_in_the_cell": {"Al": 23, "O": 67, "P": 13}, "structure": {"method": "A learned potential's quench, last relaxed in r²SCAN+rVV10 by our DFT code.", "cubic_cell_side_angstrom": 10.762, "positions_angstrom": {"Al": [[5.13, 10.35, 10.68], [2.47, 1.17, 9.65], [0.71, 1.98, 7.26], [0.79, 4.48, 5.56], [2.1, 6.33, 7.69], [9.06, 4.51, 9.35], [3.31, 3.85, 3.68], [5.36, 4.04, 6.12], [3.68, 5.02, 0.74], [8.56, 7.06, 9.32], [9.84, 6.51, 6.91], [7.36, 0.44, 5.68], [5.27, 7.36, 5.69], [0.72, 0.44, 4.4], [1.75, 10.2, 7.05], [7.71, 1.4, 0.07], [7.44, 5.61, 6.88], [8.74, 3.55, 6.32], [6.14, 0.52, 2.66], [7.77, 5.96, 1.41], [2.07, 6.7, 2.5], [6.68, 2.99, 4.06], [2.31, 9.59, 0.86]], "O": [[8.61, 1.56, 1.86], [7.97, 4.19, 7.96], [10.62, 9.71, 4.07], [6.08, 0.47, 6.9], [6.84, 7.55, 10.01], [0.65, 0.59, 6.1], [4.74, 3.63, 0.7], [0.88, 1.5, 10.4], [8.53, 3.06, 3.83], [6.69, 1.18, 4.27], [2.47, 0.76, 4.28], [2.38, 3.99, 5.12], [0.51, 9.27, 7.93], [0.06, 4.86, 4.04], [6.95, 1.48, 9.09], [8.73, 8.32, 3.6], [9.04, 5.73, 2.56], [7.95, 1.85, 6.73], [6.57, 4.8, 1.96], [8.95, 5.34, 5.94], [2.33, 4.65, 10.44], [7.08, 7.45, 2.02], [3.14, 7.06, 6.42], [0.64, 5.82, 1.83], [9.24, 0.66, 10.4], [10.18, 1.44, 8.31], [9.86, 8.22, 9.7], [6.4, 0.4, 0.82], [1.26, 3.47, 8.36], [1.81, 7.08, 4.2], [2.05, 9.17, 5.56], [4.1, 8.02, 4.5], [7.05, 3.86, 5.57], [3.0, 2.46, 2.58], [8.53, 9.96, 5.48], [5.56, 2.85, 7.43], [10.51, 3.18, 6.24], [3.19, 4.98, 8.16], [3.41, 0.02, 10.63], [10.18, 3.58, 2.01], [3.39, 2.68, 9.4], [5.51, 8.62, 6.89], [9.98, 7.94, 5.76], [3.2, 5.25, 2.45], [0.78, 5.89, 6.63], [1.14, 9.42, 10.34], [9.71, 3.09, 10.1], [4.92, 3.64, 4.44], [5.01, 8.7, 0.51], [4.53, 7.7, 8.99], [2.49, 8.05, 1.58], [2.07, 0.93, 7.98], [10.55, 1.63, 3.5], [1.97, 0.16, 2.01], [4.83, 6.23, 0.15], [6.63, 7.46, 4.53], [8.37, 5.67, 10.56], [6.1, 2.47, 2.4], [8.05, 7.1, 7.6], [9.89, 5.87, 8.62], [1.47, 7.3, 9.03], [7.15, 3.1, 0.22], [4.37, 0.34, 2.65], [3.32, 9.5, 7.8], [6.62, 9.61, 3.17], [5.49, 9.98, 9.0], [5.67, 5.78, 6.47]], "P": [[2.53, 3.91, 9.09], [10.24, 1.65, 9.8], [6.59, 1.73, 7.66], [4.7, 9.04, 8.09], [10.38, 5.05, 2.63], [6.13, 3.51, 1.25], [9.44, 2.38, 2.8], [2.98, 0.95, 2.86], [7.17, 8.22, 3.33], [9.51, 8.99, 4.81], [0.54, 8.53, 9.26], [2.71, 7.88, 5.15], [5.37, 7.53, 10.35]]}}, "density": {"method": "The volume that VASP's r²SCAN+rVV10 gave after the learned potential's quench.", "known_error": "It was 4% from the measured density (root mean square) in 45 oxide glasses and dense films.", "g_per_cm3": 2.79}, "thermal_conductivity": {"method": "Calculated by the harmonic theory of Allen and Feldman, in r²SCAN+rVV10 without spin, by our plane-wave PAW DFT code. That relaxed the cell's atoms again at its volume, to 0.003 eV/Å, and found its force constants by perturbation theory, at 500 eV and Γ. They were interpolated to 4×4×4 wavevectors, with the long-ranged forces of the Born charges. A mode's diffusivity sums its couplings to the others by the heat flux, and we gave that sum's delta function a Gaussian's standard deviation of 1.5 meV, which is four spacings of the lower half of the modes. The modes have Bose–Einstein statistics, and the structure is frozen at every temperature. Anharmonicity, the long free paths of sound waves, any electrons' heat and a film's interfaces are left out.", "known_error": "It usually reads low, and it failed its check on films. For about 55 bulk oxide glasses at room temperature, it gave a median 0.8 of the measured value, and 0.65 to 1.1 for eight in ten. About a quarter of those were measured as diffusivities, which we multiplied by our own heat capacities. For 19 oxide and nitride films the median was 0.8 too, but that range was 0.5 to 1.6, and it predicted the changes between one laboratory's films no better than assuming none. In–Zn and In–Ga–Zn oxides read 0.45 to 0.75, and no oxide of Hf or Zr could be checked. Other temperatures are nearly unchecked, and the cold values can be much lower still, as Si₃N₄'s was at 100 K.", "at_300_k_w_per_m_k": 0.978, "along_x_y_and_z_at_300_k_w_per_m_k": [0.926, 1.06, 0.945], "by_temperature_w_per_m_k": {"100 K": 0.443, "150 K": 0.641, "200 K": 0.788, "250 K": 0.897, "300 K": 0.978, "400 K": 1.09, "500 K": 1.15, "600 K": 1.19}}, "dielectric_response": {"method": "Perturbation theory in r²SCAN+rVV10 by our DFT code, on a shifted 2×2×2 mesh, with the ions' part from the harmonic modes at Γ. One soft mode can dominate that part in a cell.", "known_error": "These weren't themselves checked against measurements. In 356 oxide cells both constants were a median 2% above those of a method in VASP, whose static constant erred by about 25% against measured oxides. That one was 1.6 to 1.8 times too high for five of nine films with much La or Zr, and only 0.4 to 0.6 of the four highest measured constants, those of Nb₂O₅, SrTa₂O₆, LaLuO₃ and a bismuth borate.", "electronic_dielectric_constant": 2.48, "static_dielectric_constant": 6.07, "mean_born_charges_e": {"Al": 2.82, "O": -1.64, "P": 3.48}}, "run_times": ["r²SCAN+rVV10 relaxation, perturbation theory with a field and Allen–Feldman sums in our DFT code (103 atoms): 352 s on 16 vCPUs (AMD EPYC)."]}